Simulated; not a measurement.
{"formula": "MgRuF6", "space_group": "P-31c", "property": "infrared spectrum", "method": {"name": "r²SCAN, from the harmonic vibrations at Γ and the Born charges, with those charges from Berry phases, and with the electronic permittivity in HSE06", "program": "dft", "known_error": "In our tests of r²SCAN on 200 measured infrared and Raman lines of 41 crystals, half of the frequencies were within 1.6% and nine in ten within 7%, soft ones worst, but no intensity was compared with a measurement; none of those tests was on a magnet."}, "notes": ["In our tests HSE06's electronic permittivity was 5% below the measured one in MnO, and 7 to 25% below PBEsol+U's in four oxides.", "By symmetry, the optical modes are 3A1g + 7Eg, seen in Raman spectra alone; 4A2u + 8Eu, seen in infrared spectra alone; and 4A1u + 4A2g, seen in neither.", "Only a few kinds of bond are examined in naming a mode's motion, so it may also stretch others.", "The magnetic order has less symmetry than the atoms, and the modes are averaged over its domains, so any splitting that it causes is left out.", "The lines are at their harmonic, transverse frequencies. Stability away from Γ wasn't calculated. Intensities are areas, averaged over directions and for a mole of the formula as it's written. A relative one has the largest as 100, and is null where symmetry forbids the line. Brackets give the direction of the field that is absorbed. Only the main shares of the kinetic energy are given.", "The remaining notes are on the crystal's structure and ground state.", "r²SCAN can choose the wrong magnetic order, or give one to a crystal that really has none."], "caution": "The crystal's structure or ground state is in some doubt; see the notes after the results.", "values": {"infrared_active_lines": 12, "strongest_line_cm-1": 545, "its_intensity_km_per_mol": 753, "total_intensity_km_per_mol": 2659, "highest_polar_longitudinal_frequency_cm-1": 698, "lines": [{"frequency_cm-1": 102, "symmetry": "Eu (⊥ c)", "relative_intensity": 0, "raman_active": false, "kinetic_energy": "F 53%, Ru 47%"}, {"frequency_cm-1": 108, "symmetry": "Eg", "relative_intensity": null, "raman_active": true, "kinetic_energy": "F 90%"}, {"frequency_cm-1": 147, "symmetry": "Eg", "relative_intensity": null, "raman_active": true, "kinetic_energy": "F 100%"}, {"frequency_cm-1": 149, "symmetry": "A1u", "relative_intensity": null, "raman_active": false, "kinetic_energy": "Ru 56%, F 44%"}, {"frequency_cm-1": 167, "symmetry": "A2g", "relative_intensity": null, "raman_active": false, "kinetic_energy": "F 84%, Mg 16%"}, {"frequency_cm-1": 200, "symmetry": "Eu (⊥ c)", "relative_intensity": 3, "raman_active": false, "kinetic_energy": "F 91%"}, {"frequency_cm-1": 229, "symmetry": "A1g", "relative_intensity": null, "raman_active": true, "kinetic_energy": "F 100%"}, {"frequency_cm-1": 233, "symmetry": "Eu (⊥ c)", "relative_intensity": 9, "raman_active": false, "kinetic_energy": "F 90%"}, {"frequency_cm-1": 233, "symmetry": "A2g", "relative_intensity": null, "raman_active": false, "kinetic_energy": "F 98%"}, {"frequency_cm-1": 236, "symmetry": "Eg", "relative_intensity": null, "raman_active": true, "kinetic_energy": "F 72%, Mg 28%"}, {"frequency_cm-1": 240, "symmetry": "A2u (∥ c)", "relative_intensity": 2, "raman_active": false, "kinetic_energy": "F 78%"}, {"frequency_cm-1": 254, "symmetry": "A2u (∥ c)", "relative_intensity": 21, "raman_active": false, "kinetic_energy": "F 73%"}, {"frequency_cm-1": 259, "symmetry": "Eg", "relative_intensity": null, "raman_active": true, "kinetic_energy": "F 100%"}, {"frequency_cm-1": 263, "symmetry": "Eu (⊥ c)", "relative_intensity": 13, "raman_active": false, "kinetic_energy": "F 45%, Mg 37%, Ru 18%"}, {"frequency_cm-1": 286, "symmetry": "A1g", "relative_intensity": null, "raman_active": true, "kinetic_energy": "F 100%"}, {"frequency_cm-1": 286, "symmetry": "A1u", "relative_intensity": null, "raman_active": false, "kinetic_energy": "F 96%"}, {"frequency_cm-1": 315, "symmetry": "Eu (⊥ c)", "relative_intensity": 5, "raman_active": false, "kinetic_energy": "F 83%, Ru 16%"}, {"frequency_cm-1": 319, "symmetry": "A1u", "relative_intensity": null, "raman_active": false, "kinetic_energy": "F 85%"}, {"frequency_cm-1": 356, "symmetry": "Eg", "relative_intensity": null, "raman_active": true, "kinetic_energy": "Mg 60%, F 40%", "motion": "stretches Mg–F"}, {"frequency_cm-1": 385, "symmetry": "Eu (⊥ c)", "relative_intensity": 38, "raman_active": false, "kinetic_energy": "Mg 48%, F 41%", "motion": "stretches Mg–F"}, {"frequency_cm-1": 396, "symmetry": "A2u (∥ c)", "relative_intensity": 29, "raman_active": false, "kinetic_energy": "Mg 62%, F 30%", "motion": "stretches Mg–F"}, {"frequency_cm-1": 409, "symmetry": "A2g", "relative_intensity": null, "raman_active": false, "kinetic_energy": "Mg 70%, F 30%", "motion": "stretches Mg–F"}, {"frequency_cm-1": 427, "symmetry": "Eg", "relative_intensity": null, "raman_active": true, "kinetic_energy": "F 100%", "motion": "stretches Ru–F"}, {"frequency_cm-1": 445, "symmetry": "Eg", "relative_intensity": null, "raman_active": true, "kinetic_energy": "F 97%", "motion": "stretches Ru–F and Mg–F"}, {"frequency_cm-1": 545, "symmetry": "Eu (⊥ c)", "relative_intensity": 100, "raman_active": false, "kinetic_energy": "F 73%, Ru 27%", "motion": "stretches Ru–F"}, {"frequency_cm-1": 558, "symmetry": "Eu (⊥ c)", "relative_intensity": 56, "raman_active": false, "kinetic_energy": "F 76%, Ru 24%", "motion": "stretches Ru–F"}, {"frequency_cm-1": 576, "symmetry": "A2u (∥ c)", "relative_intensity": 76, "raman_active": false, "kinetic_energy": "F 72%, Ru 28%", "motion": "stretches Ru–F"}, {"frequency_cm-1": 634, "symmetry": "A1g", "relative_intensity": null, "raman_active": true, "kinetic_energy": "F 100%", "motion": "stretches Ru–F"}, {"frequency_cm-1": 649, "symmetry": "A2g", "relative_intensity": null, "raman_active": false, "kinetic_energy": "F 88%", "motion": "stretches Mg–F and Ru–F"}, {"frequency_cm-1": 678, "symmetry": "A1u", "relative_intensity": null, "raman_active": false, "kinetic_energy": "F 74%, Ru 26%", "motion": "stretches Ru–F"}]}, "structure": {"cell": {"a": 4.913, "c": 9.283}, "sites": [["Mg", "2c", "1/3", "2/3", 0.25], ["Ru", "2b", 0, 0, 0], ["F", "12i", 0.0231, 0.327, 0.1226]], "relaxed_in": "r²SCAN", "starting_structure": "a calculated one from the Alexandria database"}, "ground_state": {"method": "r²SCAN", "program": "dft", "energy_above_hull_meV_per_atom": 9, "magnetic_order": "antiferromagnetic"}, "notes_on_the_results": {"notes": ["The Born charges, as means over directions and each element's atoms, are 2.49 for Mg, 3.81 for Ru and −1.05 for F. A line's dipole needn't follow from the mean Born charges, since their principal values run from −2.05 to −0.53 for F.", "The remaining notes are on the crystal's structure and ground state.", "The crystal lies 9 meV per atom above another structure of this formula, one built by analogy in space group R-3.", "A distortion to a lower symmetry strains the crystal by up to 0.4% and shifts atoms by up to 0.02 Å, which is averaged out in the structure that is given.", "Without a U, the gap in r²SCAN of a compound with moments on an open d shell can be several times too narrow.", "The ground state leaves out spin–orbit coupling, which is strong on Ru, and can change or remove the moments, and with them the order and any gap."]}, "run_times": {"this_property": ["r²SCAN finite-difference Γ-point phonons with their ground state (16 atoms, 240 k-points, spin-polarised): 23 min on 16 vCPUs (Intel Xeon).", "r²SCAN single point with Berry-phase polarisation, 25 runs (16 atoms, 256 k-points, spin-polarised): 23 s to 1.9 min each on 16 vCPUs, summing to 27 min.", "HSE06 single point (16 atoms, 48 k-points, spin-polarised): 33 s on 16 vCPUs (AMD EPYC).", "HSE06 DFPT permittivity and Born charges with their ground state (16 atoms, 48 k-points, further k-points of its own for the field's response, spin-polarised): 8.9 min on 32 vCPUs (Intel Xeon).", "Together these used 18 vCPU-hours."]}}